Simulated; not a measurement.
{"formula": "Ag3MoBr6Cl2", "space_group": "C2/m", "property": "plasma frequency and Fermi velocity", "method": {"name": "r²SCAN+U+rVV10 (U = 2.7 eV on Mo)", "program": "The DFT code and BoltzTraP2 26.3.1", "known_error": "In our tests on 28 metals, its plasma frequencies missed the measured ones by 13% in the median and were mostly too high, most of all in the magnets Fe and FeSn, at 1.7 and 2.6 times the measured."}, "notes": ["BoltzTraP2 interpolated the bands from 201 irreducible k-points. The sums over the Fermi surface are at 300 K, without spin–orbit coupling. The plasma frequency is Drude's, unscreened. All electrons are taken to have one mean free path λ, which isn't calculated. Correlations that make electrons heavier are left out.", "These figures depend on the U, and this method can leave a real Mott insulator metallic.", "These are the figures of the magnetic order that is given, and can change much with that order.", "The remaining notes are on the crystal's structure and ground state.", "r²SCAN+U+rVV10 can choose the wrong magnetic order, or give one to a crystal that really has none."], "caution": "The crystal's structure or ground state is in some doubt; see the notes after the results.", "values": {"plasma_frequency_eV": 1.32, "rms_fermi_velocity_1e5_m_per_s": 1.57, "resistivity_times_mean_free_path_1e-16_ohm_m2": 48.8, "lowest_plasma_frequency_eV": 1.08, "highest_plasma_frequency_eV": 1.67, "resistivity_times_mean_free_path_along_best_axis_1e-16_ohm_m2": 33.6, "resistivity_times_mean_free_path_along_worst_axis_1e-16_ohm_m2": 66.5, "spin_polarisation_of_current_percent": 41}, "structure": {"cell": {"a": 13.482, "b": 7.608, "c": 6.158, "beta": 99.06}, "sites": [["Ag", "2a", 0, 0, 0], ["Ag", "4f", 0.25, 0.25, 0.5], ["Mo", "2d", 0, 0.5, 0.5], ["Br", "4i", 0.363, 0, 0.7535], ["Br", "8j", 0.0957, 0.2543, 0.7471], ["Cl", "4i", 0.1614, 0, 0.261]], "relaxed_in": "r²SCAN+U+rVV10 (U = 2.7 eV on Mo)", "starting_structure": "a calculated one from the Alexandria database"}, "ground_state": {"method": "r²SCAN+U+rVV10", "program": "dft", "energy_above_hull_meV_per_atom": 69, "magnetic_order": "ferromagnetic"}, "notes_on_the_results": {"notes": ["The plasma frequency is 1.67 eV at 9° from a, 1.13 along b and 1.08 at 9° from the normal to the ab plane, with a root mean square of 1.32.", "The resistivity times λ is 33.6 × 10⁻¹⁶ Ω m² at 9° from a, 59.8 along b and 66.5 at 9° from the normal to the ab plane, with a harmonic mean of 48.8.", "The mean plasma frequency is 1.11 eV for the majority spin and 0.72 eV for the minority spin, which add in squares. In these sums the two spins have 0.54 and 0.17 states per eV and atom, with root-mean-square velocities of 1.51 and 1.75 × 10⁵ m/s. With one relaxation time, the current's spin polarisation is 41%, in favour of the majority spin.", "The remaining notes are on the crystal's structure and ground state.", "The crystal comes out as a metal with its U, which suits insulators: a U favours moments, and an order of charges or orbitals that would open a gap can be missed."]}, "run_times": {"this_property": ["r²SCAN+U+rVV10 single point with band energies, 3 runs (12 atoms, 320 k-points, spin-polarised): from 34 s (bands at 76 k-points) to 2.6 min (bands at 320 k-points) on 16 vCPUs (Intel Xeon), summing to 3.8 min.", "BoltzTraP2, band interpolation and Boltzmann transport, 2 runs (12 atoms, 10 bands): 3 s (76 irreducible k-points) and 3 s (201 irreducible k-points) on 4 vCPUs (Intel Xeon).", "Together these used 62 vCPU-minutes."]}}